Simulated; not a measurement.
{"material": "amorphous In₀.₇Sc₀.₃O₁.₂₉N₀.₁₄ on Si", "family": "amorphous insulators on silicon, germanium and other cubic channels", "design": {"channel": "Si", "host": "In", "guest": "Sc", "share": 0.3, "nitrogen": 0.1}, "what": "one periodic stack of amorphous In₀.₇Sc₀.₃O₁.₂₉N₀.₁₄ and Si(001), with two interfaces", "formula": "In37Sc16N9O82Si88", "method": "A stack is periodic, with two abrupt interfaces on Si(001), and has no native oxide, interlayer, hydrogen or fixed charge. The insulator has just enough extra anions to take the electrons of the faces' cut bonds. The insulator was melted and quenched between the faces by the learned potential PET-MAD, with every mass set to 25 u, under restraints that keep the channel whole, its back bonds free of anions, the anions apart and the film unpolarised. Then r²SCAN relaxed it for up to about eight steps at one k-point, with the channel's inner planes held, and lined up the two sides by the potentials at their atoms. The insulator's edges are medians over 6 cells of the glass alone, which PET-MAD quenched and r²SCAN relaxed. They are from PBE0 with 1/ε∞ of exact exchange, in one snapshot of PET-MAD's zero-point and 300 K vibrations. The channel's edges are HSE06's at r²SCAN's lattice, with the valence edge raised as spin–orbit coupling raises r²SCAN's. The code is our DFT code, but for the channel's lattice and spin–orbit shift and the glass's ε∞, which are VASP's.", "check_against_measurements": {"summary": "This method failed its check, against internal photoemission from one group on 12 channels and photoemission from seven groups on silicon. Between channels, a change in the insulator's conduction edge over the channel's valence edge was 0.68 eV off (root mean square), where 0.5 was allowed and predicting no change gives 0.70. A change of insulator was 0.69 eV off for electrons, against 0.64, and 0.87 for holes, against 0.92. Without silica, both were about twice as far off as predicting no change. Against internal photoemission, the conduction edges of insulators other than silica lay 0.5 eV too low on silicon, on average, and 0.5 eV too high on germanium. Barriers for holes were 0.7 eV too high on average, and Al₂O₃'s and HfO₂'s on silicon 0.9 to 2.3 eV too high. Nine of the alloy channels weren't compared, SiGe among them. The channel's gap, which the barrier for electrons subtracts, is unchecked, as are the density, the permittivity and the bonds.", "properties": {}}, "caveats": ["The potential feels no long-range field, and it sets where the ions near the interface end up, and so the interface's dipole. Melting eight pairs again in r²SCAN moved their mean barriers by up to 0.7 eV, and the standard errors leave that out.", "A stack has a gap if r²SCAN gives it over 0.3 eV at its one k-point. The others are averaged in, and the mean is unsound if they are the majority.", "By our own rule, a cell is partly crystallised if its cations' strongest Bragg peak is over half a perfect crystal's. Glassy ones have 0.15 to 0.4 of it, and some lie between.", "The hybrid's gaps of these glasses can miss those of real films by about 2 eV either way. Silica's is 9.9 eV against a measured 8.9 (Afanas'ev and Stesmans, 2000)."], "this_stack": {"electron_barrier_ev": 0.082, "hole_barrier_ev": 1.648, "r2scan_gap_at_one_k_point_ev": 0.313}, "mean_of_all_stacks": {"electron_barrier_ev": null, "hole_barrier_ev": null, "percent_with_a_gap": 20.0}, "partly_crystallised": false, "strongest_bragg_peak_of_the_cations": 0.253, "mean_atom_of_the_channel_faces": {"bonds_to_insulator_anions": 2.062, "bonds_to_insulator_cations": 0.0, "bonds_along_the_face": 0.0, "share_with_under_four_bonds": 0.0}, "largest_force_left_ev_angstrom": 0.071, "quench_ps": 14.7, "structure_from_learned_potential": {"lattice_angstrom": [[10.88, 0.0, 0.0], [0.0, 10.88, 0.0], [0.0, 0.0, 32.455]], "sites_fractional": [["Si", 0.0013, 0.9638, 0.4206], ["Si", 0.2783, 0.2661, 0.4197], ["Si", 0.0344, 0.5116, 0.4207], ["Si", 0.2457, 0.7204, 0.4233], ["Si", 0.5412, 0.0118, 0.4247], ["Si", 0.7469, 0.2256, 0.4146], ["Si", 0.4907, 0.473, 0.418], ["Si", 0.7801, 0.7602, 0.4265], ["Si", 0.1362, 0.3727, 0.3764], ["Si", 0.3859, 0.1156, 0.3809], ["Si", 0.139, 0.8615, 0.3775], ["Si", 0.3827, 0.6189, 0.3776], ["Si", 0.6309, 0.3684, 0.3753], ["Si", 0.8946, 0.1156, 0.3777], ["Si", 0.636, 0.8653, 0.38], ["Si", 0.8819, 0.6188, 0.3806], ["Si", 0.0053, 0.2508, 0.3357], ["Si", 0.2535, 0.0003, 0.3372], ["Si", 0.0006, 0.7472, 0.3362], ["Si", 0.2538, 0.502, 0.3346], ["Si", 0.4994, 0.2457, 0.3354], ["Si", 0.7538, 0.9979, 0.3367], ["Si", 0.5038, 0.7508, 0.3369], ["Si", 0.7526, 0.5026, 0.3365], ["Si", 0.125, 0.125, 0.2933], ["Si", 0.375, 0.375, 0.2933], ["Si", 0.125, 0.625, 0.2933], ["Si", 0.375, 0.875, 0.2933], ["Si", 0.625, 0.125, 0.2933], ["Si", 0.875, 0.375, 0.2933], ["Si", 0.625, 0.625, 0.2933], ["Si", 0.875, 0.875, 0.2933], ["Si", 0.0, 0.0, 0.2514], ["Si", 0.25, 0.25, 0.2514], ["Si", 0.0, 0.5, 0.2514], ["Si", 0.25, 0.75, 0.2514], ["Si", 0.5, 0.0, 0.2514], ["Si", 0.75, 0.25, 0.2514], ["Si", 0.5, 0.5, 0.2514], ["Si", 0.75, 0.75, 0.2514], ["Si", 0.125, 0.375, 0.2095], ["Si", 0.375, 0.125, 0.2095], ["Si", 0.125, 0.875, 0.2095], ["Si", 0.375, 0.625, 0.2095], ["Si", 0.625, 0.375, 0.2095], ["Si", 0.875, 0.125, 0.2095], ["Si", 0.625, 0.875, 0.2095], ["Si", 0.875, 0.625, 0.2095], ["Si", 0.0, 0.25, 0.1676], ["Si", 0.25, 0.0, 0.1676], ["Si", 0.0, 0.75, 0.1676], ["Si", 0.25, 0.5, 0.1676], ["Si", 0.5, 0.25, 0.1676], ["Si", 0.75, 0.0, 0.1676], ["Si", 0.5, 0.75, 0.1676], ["Si", 0.75, 0.5, 0.1676], ["Si", 0.125, 0.125, 0.1257], ["Si", 0.375, 0.375, 0.1257], ["Si", 0.125, 0.625, 0.1257], ["Si", 0.375, 0.875, 0.1257], ["Si", 0.625, 0.125, 0.1257], ["Si", 0.875, 0.375, 0.1257], ["Si", 0.625, 0.625, 0.1257], ["Si", 0.875, 0.875, 0.1257], ["Si", 0.9997, 0.0046, 0.0835], ["Si", 0.2494, 0.2524, 0.083], ["Si", 0.9978, 0.5049, 0.0819], ["Si", 0.251, 0.7519, 0.0819], ["Si", 0.4979, 0.003, 0.0817], ["Si", 0.749, 0.2502, 0.0829], ["Si", 0.4956, 0.5032, 0.0836], ["Si", 0.7553, 0.747, 0.0822], ["Si", 0.1268, 0.3834, 0.0412], ["Si", 0.3761, 0.1348, 0.0389], ["Si", 0.1287, 0.8842, 0.0408], ["Si", 0.3816, 0.6329, 0.0403], ["Si", 0.617, 0.3739, 0.0428], ["Si", 0.8886, 0.1412, 0.041], ["Si", 0.636, 0.8828, 0.0421], ["Si", 0.8801, 0.6247, 0.0352], ["Si", 0.0336, 0.2507, 0.988], ["Si", 0.2295, 0.0325, 0.9972], ["Si", 0.9897, 0.7855, 0.9958], ["Si", 0.243, 0.4425, 0.9812], ["Si", 0.4829, 0.2735, 0.9927], ["Si", 0.7842, 0.9944, 0.0014], ["Si", 0.538, 0.735, 0.0], ["Si", 0.7242, 0.5059, 0.9984], ["O", 0.8739, 0.88, 0.9861], ["O", 0.7677, 0.5172, 0.8514], ["In", 0.0743, 0.3225, 0.8987], ["O", 0.4856, 0.8638, 0.7234], ["O", 0.3172, 0.3385, 0.7018], ["O", 0.4809, 0.563, 0.8842], ["In", 0.4309, 0.3924, 0.8607], ["O", 0.2516, 0.7214, 0.701], ["N", 0.9527, 0.5755, 0.5912], ["In", 0.2134, 0.1818, 0.8273], ["O", 0.0908, 0.166, 0.7772], ["O", 0.6373, 0.1254, 0.4179], ["In", 0.3481, 0.3673, 0.5099], ["O", 0.342, 0.2056, 0.7755], ["O", 0.2434, 0.3422, 0.8627], ["O", 0.1743, 0.5688, 0.6422], ["O", 0.371, 0.3946, 0.6181], ["In", 0.9524, 0.5248, 0.8308], ["O", 0.7867, 0.0012, 0.8741], ["O", 0.8296, 0.3761, 0.5363], ["O", 0.4516, 0.5211, 0.5309], ["In", 0.1108, 0.848, 0.8091], ["O", 0.2824, 0.7637, 0.8911], ["O", 0.3057, 0.1896, 0.5406], ["Sc", 0.4511, 0.009, 0.6702], ["In", 0.9592, 0.0555, 0.5752], ["O", 0.0712, 0.9805, 0.4643], ["In", 0.5674, 0.8073, 0.6072], ["O", 0.5031, 0.6354, 0.6378], ["Sc", 0.2497, 0.9863, 0.5995], ["O", 0.7417, 0.242, 0.8784], ["O", 0.6324, 0.6228, 0.9884], ["N", 0.5291, 0.9683, 0.8826], ["Sc", 0.7303, 0.2472, 0.9384], ["O", 0.1515, 0.3401, 0.957], ["In", 0.6462, 0.8419, 0.7617], ["In", 0.3999, 0.8653, 0.8486], ["N", 0.5315, 0.9763, 0.4748], ["In", 0.794, 0.8845, 0.6705], ["Sc", 0.8602, 0.8532, 0.848], ["O", 0.9903, 0.4459, 0.4612], ["O", 0.1099, 0.1198, 0.986], ["In", 0.6267, 0.103, 0.8422], ["O", 0.885, 0.8718, 0.4292], ["O", 0.2901, 0.0254, 0.7077], ["O", 0.3226, 0.5397, 0.7513], ["O", 0.7463, 0.4232, 0.9587], ["O", 0.2835, 0.6968, 0.5742], ["In", 0.8262, 0.7084, 0.5717], ["In", 0.3766, 0.7806, 0.5247], ["In", 0.7015, 0.1385, 0.6142], ["O", 0.517, 0.2701, 0.5044], ["N", 0.5341, 0.2147, 0.9486], ["O", 0.0284, 0.8701, 0.7515], ["N", 0.7312, 0.7269, 0.4738], ["O", 0.8495, 0.8871, 0.5446], ["O", 0.8698, 0.2415, 0.6092], ["In", 0.1956, 0.1964, 0.7226], ["In", 0.3686, 0.7249, 0.7542], ["O", 0.0651, 0.7725, 0.9531], ["O", 0.0426, 0.8354, 0.8713], ["O", 0.2987, 0.7684, 0.4662], ["Sc", 0.9751, 0.1796, 0.6597], ["N", 0.5646, 0.7738, 0.543], ["O", 0.558, 0.426, 0.7026], ["Sc", 0.2006, 0.5073, 0.7018], ["In", 0.3921, 0.0157, 0.7629], ["O", 0.1092, 0.9573, 0.5527], ["O", 0.0241, 0.5626, 0.7166], ["O", 0.0637, 0.1321, 0.881], ["O", 0.2805, 0.0029, 0.9502], ["In", 0.6494, 0.5833, 0.6806], ["O", 0.9373, 0.2602, 0.9498], ["O", 0.3346, 0.9614, 0.5403], ["O", 0.6261, 0.9768, 0.6411], ["O", 0.5613, 0.5304, 0.4558], ["O", 0.572, 0.0182, 0.7846], ["O", 0.7964, 0.2602, 0.4592], ["Sc", 0.4706, 0.2997, 0.6619], ["In", 0.4718, 0.0908, 0.525], ["In", 0.9777, 0.6177, 0.6544], ["Sc", 0.9171, 0.7078, 0.7487], ["O", 0.8187, 0.4909, 0.6654], ["O", 0.0478, 0.0629, 0.7007], ["In", 0.8101, 0.4234, 0.5999], ["O", 0.377, 0.1344, 0.6303], ["Sc", 0.6146, 0.607, 0.5091], ["O", 0.7938, 0.7747, 0.7967], ["Sc", 0.3876, 0.6628, 0.9256], ["O", 0.0143, 0.1636, 0.5243], ["O", 0.6887, 0.5563, 0.5671], ["O", 0.2266, 0.2167, 0.4631], ["O", 0.9701, 0.3386, 0.8461], ["N", 0.7663, 0.1826, 0.797], ["In", 0.5105, 0.4949, 0.5912], ["O", 0.1179, 0.1371, 0.6143], ["O", 0.9533, 0.9918, 0.8155], ["O", 0.7318, 0.7654, 0.8853], ["O", 0.3991, 0.8798, 0.6269], ["O", 0.7404, 0.745, 0.6286], ["In", 0.6859, 0.1429, 0.7389], ["O", 0.3763, 0.3791, 0.4356], ["In", 0.7321, 0.3656, 0.8152], ["O", 0.7307, 0.0481, 0.9584], ["O", 0.5026, 0.7879, 0.9543], ["O", 0.4694, 0.2095, 0.8603], ["In", 0.1305, 0.8854, 0.696], ["O", 0.6633, 0.0982, 0.5499], ["Sc", 0.9487, 0.0507, 0.7559], ["O", 0.8444, 0.2176, 0.707], ["In", 0.9078, 0.397, 0.7192], ["O", 0.3796, 0.3831, 0.9839], ["In", 0.0914, 0.6535, 0.9022], ["O", 0.8509, 0.4749, 0.7736], ["O", 0.7789, 0.9716, 0.7289], ["In", 0.145, 0.9642, 0.9046], ["N", 0.1762, 0.4031, 0.5442], ["O", 0.0733, 0.3268, 0.6899], ["In", 0.7023, 0.2593, 0.5136], ["In", 0.632, 0.6434, 0.8478], ["O", 0.5402, 0.4191, 0.8067], ["O", 0.2515, 0.5608, 0.9507], ["In", 0.0069, 0.3513, 0.515], ["O", 0.7293, 0.7166, 0.7169], ["In", 0.6828, 0.8931, 0.5072], ["O", 0.872, 0.0231, 0.6317], ["Sc", 0.296, 0.7237, 0.6384], ["O", 0.282, 0.0332, 0.8639], ["O", 0.0262, 0.6725, 0.8004], ["Sc", 0.4232, 0.1033, 0.909], ["Sc", 0.8955, 0.147, 0.8491], ["In", 0.2415, 0.2736, 0.5959], ["O", 0.137, 0.6182, 0.4309], ["Sc", 0.1716, 0.0816, 0.5076], ["In", 0.1424, 0.5702, 0.5736], ["N", 0.2954, 0.8669, 0.7933], ["O", 0.5217, 0.7401, 0.8063], ["O", 0.1664, 0.8594, 0.6336], ["O", 0.5385, 0.1566, 0.6991], ["Sc", 0.6697, 0.9084, 0.9163], ["In", 0.4361, 0.384, 0.7535], ["O", 0.9546, 0.7824, 0.6843], ["O", 0.6219, 0.3277, 0.616], ["In", 0.0328, 0.8115, 0.5121]]}, "structure_after_r2scan": {"lattice_angstrom": [[10.88, 0.0, 0.0], [0.0, 10.88, 0.0], [0.0, 0.0, 32.455]], "sites_fractional": [["Si", 0.9845, 0.9667, 0.4204], ["Si", 0.2667, 0.2785, 0.4201], ["Si", 0.0222, 0.5188, 0.4213], ["Si", 0.2345, 0.7244, 0.424], ["Si", 0.5231, 0.0188, 0.4251], ["Si", 0.7349, 0.2262, 0.4165], ["Si", 0.4911, 0.4706, 0.4185], ["Si", 0.7643, 0.7644, 0.4287], ["Si", 0.1251, 0.3788, 0.3761], ["Si", 0.3714, 0.1214, 0.381], ["Si", 0.128, 0.8643, 0.3784], ["Si", 0.3803, 0.6237, 0.3801], ["Si", 0.6273, 0.3689, 0.3744], ["Si", 0.8841, 0.1188, 0.3782], ["Si", 0.6254, 0.8702, 0.3804], ["Si", 0.8714, 0.6257, 0.3807], ["Si", 0.001, 0.2493, 0.3359], ["Si", 0.248, 0.9979, 0.3374], ["Si", 0.9971, 0.7466, 0.3366], ["Si", 0.2535, 0.5033, 0.336], ["Si", 0.4957, 0.2443, 0.3359], ["Si", 0.7497, 0.9974, 0.3372], ["Si", 0.5007, 0.7499, 0.337], ["Si", 0.7509, 0.5018, 0.3363], ["Si", 0.125, 0.125, 0.2933], ["Si", 0.375, 0.375, 0.2933], ["Si", 0.125, 0.625, 0.2933], ["Si", 0.375, 0.875, 0.2933], ["Si", 0.625, 0.125, 0.2933], ["Si", 0.875, 0.375, 0.2933], ["Si", 0.625, 0.625, 0.2933], ["Si", 0.875, 0.875, 0.2933], ["Si", 0.0, 0.0, 0.2514], ["Si", 0.25, 0.25, 0.2514], ["Si", 0.0, 0.5, 0.2514], ["Si", 0.25, 0.75, 0.2514], ["Si", 0.5, 0.0, 0.2514], ["Si", 0.75, 0.25, 0.2514], ["Si", 0.5, 0.5, 0.2514], ["Si", 0.75, 0.75, 0.2514], ["Si", 0.125, 0.375, 0.2095], ["Si", 0.375, 0.125, 0.2095], ["Si", 0.125, 0.875, 0.2095], ["Si", 0.375, 0.625, 0.2095], ["Si", 0.625, 0.375, 0.2095], ["Si", 0.875, 0.125, 0.2095], ["Si", 0.625, 0.875, 0.2095], ["Si", 0.875, 0.625, 0.2095], ["Si", 0.0, 0.25, 0.1676], ["Si", 0.25, 0.0, 0.1676], ["Si", 0.0, 0.75, 0.1676], ["Si", 0.25, 0.5, 0.1676], ["Si", 0.5, 0.25, 0.1676], ["Si", 0.75, 0.0, 0.1676], ["Si", 0.5, 0.75, 0.1676], ["Si", 0.75, 0.5, 0.1676], ["Si", 0.125, 0.125, 0.1257], ["Si", 0.375, 0.375, 0.1257], ["Si", 0.125, 0.625, 0.1257], ["Si", 0.375, 0.875, 0.1257], ["Si", 0.625, 0.125, 0.1257], ["Si", 0.875, 0.375, 0.1257], ["Si", 0.625, 0.625, 0.1257], ["Si", 0.875, 0.875, 0.1257], ["Si", 0.0011, 0.0016, 0.0841], ["Si", 0.245, 0.2553, 0.0822], ["Si", 0.9996, 0.5031, 0.0809], ["Si", 0.2448, 0.7541, 0.0821], ["Si", 0.4948, 0.0038, 0.0822], ["Si", 0.747, 0.2521, 0.0848], ["Si", 0.4987, 0.4982, 0.0845], ["Si", 0.7535, 0.7467, 0.0827], ["Si", 0.1244, 0.3827, 0.037], ["Si", 0.3705, 0.1326, 0.0396], ["Si", 0.1249, 0.8821, 0.0393], ["Si", 0.3935, 0.6446, 0.0451], ["Si", 0.6207, 0.3726, 0.0435], ["Si", 0.8739, 0.1307, 0.0443], ["Si", 0.6291, 0.88, 0.0433], ["Si", 0.8757, 0.6238, 0.0364], ["Si", 0.0039, 0.2378, 0.9991], ["Si", 0.2201, 0.0367, 0.9975], ["Si", 0.9803, 0.7808, 0.9975], ["Si", 0.2529, 0.4395, 0.9787], ["Si", 0.4783, 0.2747, 0.9979], ["Si", 0.7736, 0.9895, 0.0021], ["Si", 0.5365, 0.7368, 0.9991], ["Si", 0.7218, 0.5089, 0.9993], ["O", 0.8687, 0.8803, 0.9882], ["O", 0.7256, 0.5313, 0.8507], ["In", 0.0578, 0.3354, 0.9041], ["O", 0.4372, 0.8909, 0.724], ["O", 0.2654, 0.3654, 0.6988], ["O", 0.4466, 0.5871, 0.8802], ["In", 0.3895, 0.4192, 0.8552], ["O", 0.1985, 0.745, 0.7008], ["N", 0.8951, 0.5976, 0.5886], ["In", 0.1669, 0.2074, 0.8258], ["O", 0.0429, 0.1884, 0.7762], ["O", 0.624, 0.1266, 0.4171], ["In", 0.3039, 0.3866, 0.5105], ["O", 0.294, 0.2319, 0.7741], ["O", 0.205, 0.3713, 0.8561], ["O", 0.1226, 0.5919, 0.6404], ["O", 0.3397, 0.4098, 0.6115], ["In", 0.9153, 0.5362, 0.8327], ["O", 0.7555, 0.0137, 0.874], ["O", 0.7607, 0.4228, 0.5307], ["O", 0.4115, 0.5596, 0.5206], ["In", 0.068, 0.8728, 0.8077], ["O", 0.2532, 0.7905, 0.8921], ["O", 0.2554, 0.177, 0.5451], ["Sc", 0.4026, 0.0366, 0.6736], ["In", 0.9249, 0.0731, 0.5753], ["O", 0.0518, 0.0006, 0.463], ["In", 0.5127, 0.8453, 0.6078], ["O", 0.4427, 0.6736, 0.6403], ["Sc", 0.2204, 0.0115, 0.5976], ["O", 0.7193, 0.2494, 0.8815], ["O", 0.6293, 0.625, 0.9885], ["N", 0.4951, 0.9903, 0.8841], ["Sc", 0.7096, 0.2525, 0.9407], ["O", 0.2086, 0.3433, 0.9437], ["In", 0.5972, 0.866, 0.7618], ["In", 0.3671, 0.8925, 0.8476], ["N", 0.507, 0.9893, 0.4754], ["In", 0.7462, 0.9081, 0.6715], ["Sc", 0.8263, 0.8644, 0.8478], ["O", 0.9654, 0.4554, 0.4605], ["O", 0.0996, 0.1238, 0.9899], ["In", 0.5938, 0.1213, 0.8436], ["O", 0.8719, 0.8728, 0.4327], ["O", 0.2386, 0.048, 0.7084], ["O", 0.2736, 0.5639, 0.75], ["O", 0.7409, 0.427, 0.9593], ["O", 0.2668, 0.6906, 0.5758], ["In", 0.7553, 0.7279, 0.5738], ["In", 0.3662, 0.7724, 0.5236], ["In", 0.6644, 0.1504, 0.6126], ["O", 0.4656, 0.2831, 0.5106], ["N", 0.5207, 0.2179, 0.9525], ["O", 0.9808, 0.8887, 0.75], ["N", 0.7076, 0.7298, 0.4753], ["O", 0.8283, 0.9035, 0.5448], ["O", 0.8344, 0.2647, 0.6042], ["In", 0.1483, 0.2208, 0.7212], ["In", 0.3197, 0.7498, 0.7534], ["O", 0.0493, 0.7588, 0.9548], ["O", 0.0121, 0.8578, 0.8731], ["O", 0.2853, 0.7804, 0.4662], ["Sc", 0.9268, 0.2049, 0.6586], ["N", 0.5632, 0.7823, 0.5475], ["O", 0.5068, 0.4583, 0.6983], ["Sc", 0.1494, 0.5308, 0.701], ["In", 0.345, 0.0431, 0.7635], ["O", 0.0842, 0.9866, 0.5495], ["O", 0.9725, 0.5876, 0.7162], ["O", 0.0333, 0.1488, 0.8818], ["O", 0.263, 0.0162, 0.9492], ["In", 0.6002, 0.6162, 0.6774], ["O", 0.9403, 0.2767, 0.9558], ["O", 0.3473, 0.945, 0.5528], ["O", 0.5789, 0.0014, 0.6437], ["O", 0.5721, 0.4974, 0.4584], ["O", 0.5246, 0.0413, 0.7867], ["O", 0.7711, 0.2581, 0.4629], ["Sc", 0.4344, 0.3227, 0.6586], ["In", 0.4308, 0.0967, 0.5254], ["In", 0.9252, 0.6394, 0.6525], ["Sc", 0.8678, 0.7297, 0.7489], ["O", 0.7681, 0.514, 0.6648], ["O", 0.9953, 0.0864, 0.7001], ["In", 0.7475, 0.4365, 0.6016], ["O", 0.3307, 0.1591, 0.6318], ["Sc", 0.6094, 0.5881, 0.5092], ["O", 0.7385, 0.7929, 0.7982], ["Sc", 0.3662, 0.6852, 0.9242], ["O", 0.9595, 0.1924, 0.5243], ["O", 0.6172, 0.5565, 0.5755], ["O", 0.2109, 0.2468, 0.4654], ["O", 0.9432, 0.3563, 0.8523], ["N", 0.7293, 0.2006, 0.7974], ["In", 0.4255, 0.5591, 0.5872], ["O", 0.0723, 0.1573, 0.6152], ["O", 0.9162, 0.0083, 0.8152], ["O", 0.6966, 0.7807, 0.8851], ["O", 0.3483, 0.9058, 0.6334], ["O", 0.6828, 0.7657, 0.6324], ["In", 0.6392, 0.166, 0.7398], ["O", 0.3702, 0.3852, 0.4328], ["In", 0.6892, 0.3837, 0.8132], ["O", 0.7222, 0.0507, 0.9601], ["O", 0.4922, 0.7936, 0.9552], ["O", 0.4513, 0.2448, 0.8646], ["In", 0.0784, 0.9106, 0.6926], ["O", 0.6266, 0.1128, 0.5485], ["Sc", 0.9018, 0.0711, 0.7563], ["O", 0.7911, 0.2418, 0.7046], ["In", 0.8562, 0.4204, 0.7176], ["O", 0.3891, 0.3989, 0.9953], ["In", 0.0696, 0.6768, 0.8971], ["O", 0.8151, 0.4879, 0.7748], ["O", 0.7312, 0.9942, 0.7299], ["In", 0.1266, 0.9853, 0.9025], ["N", 0.1312, 0.4196, 0.5455], ["O", 0.0226, 0.3513, 0.6893], ["In", 0.6549, 0.2744, 0.5121], ["In", 0.5999, 0.6679, 0.8434], ["O", 0.4998, 0.4366, 0.801], ["O", 0.2678, 0.5791, 0.9616], ["In", 0.9475, 0.3815, 0.518], ["O", 0.6839, 0.7374, 0.7187], ["In", 0.6591, 0.9048, 0.5063], ["O", 0.8266, 0.0443, 0.631], ["Sc", 0.2474, 0.7483, 0.6402], ["O", 0.2559, 0.0671, 0.8623], ["O", 0.9626, 0.7043, 0.8054], ["Sc", 0.3954, 0.1353, 0.9105], ["Sc", 0.8641, 0.1657, 0.8509], ["In", 0.198, 0.2912, 0.5962], ["O", 0.1294, 0.6189, 0.4333], ["Sc", 0.1154, 0.1209, 0.5054], ["In", 0.0919, 0.5954, 0.5723], ["N", 0.2527, 0.8908, 0.794], ["O", 0.4758, 0.7618, 0.8053], ["O", 0.1189, 0.8827, 0.6292], ["O", 0.4819, 0.1854, 0.7047], ["Sc", 0.6397, 0.9257, 0.9159], ["In", 0.3894, 0.4077, 0.7488], ["O", 0.9069, 0.8058, 0.6819], ["O", 0.5876, 0.3199, 0.6223], ["In", 0.0093, 0.8263, 0.5194]]}, "definitions": "The barrier for holes is the channel's valence edge less the insulator's, and that for electrons is the insulator's conduction edge less the channel's. By our own rule, the glass's valence edge passes over one filled level for every 20 anions, which in oxides usually puts it 0.2 to 0.7 eV under the highest, and with nitrogen can put it further. Its conduction edge passes over up to as many empty levels that are spread over fewer than ten atoms.", "notes_on_the_results": {"why_null": "Most of this design's stacks have no gap, so charge can cross their interfaces and pin the line-up. The mean barriers are left null, as are those of each stack with no gap."}, "run_times": ["r²SCAN and HSE06 on the channel's crystal in our DFT code (8 atoms): 26 s on 16 vCPUs (Intel Xeon).", "melt, quench and vibrations of the glass with PET-MAD, 6 runs (114 atoms): 2,376 to 3,893 s each on 4 vCPUs (AMD EPYC).", "r²SCAN relaxation of the glass in our DFT code, 6 runs (114 atoms): 214 to 729 s each on 16 vCPUs (AMD EPYC, Intel Xeon).", "levels of the glass in our DFT code, once with HSE06 and twice with dielectric-dependent PBE0, 6 runs (114 atoms): 359 to 646 s each on 16 vCPUs (AMD EPYC).", "melt and quench of the insulator on the channel with PET-MAD, 10 runs (232 atoms): 570 to 1,318 s each on 16 vCPUs (AMD EPYC, Intel Xeon).", "r²SCAN relaxation of the stack in our DFT code, 10 runs (232 atoms): 145 to 749 s each on 16 vCPUs (AMD EPYC, Intel Xeon)."]}